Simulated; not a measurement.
{"formula": "Zn2SeS", "space_group": "P3m1", "property": "point defect", "of": {"defect": "S on Zn's site", "site": ["Zn", "1b", "1/3", "2/3", 0.4775]}, "method": {"name": "HSE06 supercell at one k-point, with the atoms held where r²SCAN left them after a search in PBEsol, and corrected for its size", "program": "VASP 6.6.1, with our DFT code for the band gap and the permittivities, and pydefect 0.10.1 for the correction", "known_error": "This sort of defect wasn't checked systematically, but donors' levels deeper than 0.1 eV were 0.3 eV from measured ones on average, and anion vacancies' 0.5 eV; it binds localised holes less deeply than our study in r²SCAN, by up to 2 eV in the widest gaps."}, "notes": ["The remaining notes are on the crystal's structure and ground state.", "The gap in r²SCAN is typically 20 to 30% too narrow, by our tests."], "caution": "Some of these results are doubtful; see the notes after them.", "structure": {"cell": {"a": 3.903, "c": 6.411}, "sites": [["Zn", "1a", 0, 0, 0], ["Zn", "1b", "1/3", "2/3", 0.4775], ["Se", "1a", 0, 0, 0.6166], ["S", "1b", "1/3", "2/3", 0.1136]], "relaxed_in": "r²SCAN", "starting_structure": "a calculated one from the Open Quantum Materials Database"}, "values": {"host_band_gap_eV": 2.66, "stable_charges": [0, -1, -2], "further_charges_may_be_stable": true, "transition_levels": [{"charges": "0/-1", "above_valence_band_eV": 1.32, "below_conduction_band_eV": 1.34}, {"charges": "-1/-2", "above_valence_band_eV": 1.72, "below_conduction_band_eV": 0.94}]}, "ground_state": {"method": "r²SCAN", "program": "our DFT code", "energy_above_hull_meV_per_atom": 16, "magnetic_order": "none"}, "notes_on_the_results": {"notes": ["Charges from +4 to −2 were calculated, in a supercell of 48 atoms whose images lie 10.1 Å apart. There, at one mean-value k-point, away from Γ, VASP relaxed 26 defect structures with PBEsol, and then, with r²SCAN, the best at each charge that the defect held. A relaxation stops, often at its first step in the second functional, once it is predicted to gain under 4 meV more in the first or 8 meV in the second, and that gain is counted. One that runs out of steps may have up to 50 meV left. The size correction (after Kumagai and Oba) uses a static permittivity of 8.7 to 9.2 by axis. Of two sites it is on the one that is lowest at a charge of +4, by 0.57 eV in PBEsol. Its other charges were started only there, and on another site its levels may differ.", "VASP then ran HSE06 on four of the defect's structures and on the perfect cell, with the atoms held. Those are the states that were stable in r²SCAN or might become so, and the hybrid hasn't tested any other charge. The valence-band top is the perfect cell's highest level, moved by r²SCAN's step from its k-point to the true top, and the gap of 2.7 eV is HSE06's by our DFT code.", "As the Fermi level rises through the gap, the defect's charge seems to go from 0 to −1, then −2. (0/−1) lies 1.32 eV above the valence-band top and 1.34 eV below the conduction-band bottom. (−1/−2) lies 1.72 eV above the valence-band top and 0.94 eV below the conduction-band bottom. No positive state was found to be stable in the gap.", "Counting from the valence-band top, the study from r²SCAN's energies, in the same gap, has (0/−1) unsettled at 1.08 eV; (−1/−2) at 1.89 eV. That study's energy at a charge of −1 isn't plain r²SCAN's, whose self-interaction tends to spread a carrier. The trapped hole's energy is taken from its orbital, as calculated in the same structure without that carrier.", "At a charge of 0, it has 2 Se at 2.39 Å and 1 S at 2.44 Å, where Zn had 1 S at 2.33 Å and 3 Se at 2.42 Å (of which 1 Se is now 3.23 Å away), and lies 0.9 Å off the site. At a charge of −1, with one unpaired electron and 83% of the atoms' spin on two S and one Se, it has 1 S at 1.99 Å and 1 Zn at 2.29 Å, where Zn had 1 S at 2.33 Å and 3 Se at 2.42 Å (of which 3 Se are now 2.94 to 3.99 Å away), and lies 2.0 Å off the site, and one S atom has moved 0.9 Å off its site. At a charge of −2, it has 1 S at 2.08 Å and 1 Zn at 2.26 Å, where Zn had 1 S at 2.33 Å and 3 Se at 2.42 Å (of which 3 Se are now 2.87 to 3.45 Å away), and lies 1.7 Å off the site, and one S atom has moved 0.9 Å away from the defect's site.", "With self-interaction taken out, the study in r²SCAN traps a hole 1.89 eV from the valence-band top, at a charge of −1. Methods can differ by half an eV or more on such a carrier, even on one structure.", "At a charge of +1, r²SCAN's own state would be stable. It is left out, since this method can't put a further hole's energy on the same footing as the trapped first one's, so the defect may well turn positive.", "At a charge of −1 it has moved so far that it is really an interstitial beside a vacancy. Only the nearest neighbours are listed, so longer bonds may be left out.", "The study in r²SCAN has this doubt. By a count of its electrons it could be a donor, but no run at a positive charge gave a state that is counted. r²SCAN's valence band lies above HSE06's, and may cover a donor level. So any level near that band may be wrong, and a positive charge may be stable.", "The study in r²SCAN has these doubts, which the hybrid hasn't tested. A separate search, for the crystal's doping limits, found this defect lower, with a formation energy at the valence-band top of 1.79 eV at a charge of +2 and 1.95 eV at +1, though perhaps on another site. So a stable charge or a level may be missing or wrong here.", "HSE06 often makes so wide a gap too narrow, by a few tenths of an eV or, in the widest, by over 2 eV, so levels may lie further from one edge or both than is given, and one just inside the true gap may be missed.", "The remaining notes are on the crystal's structure and ground state.", "Another structure of this formula, one from the Materials Project in space group P-4m2, lies 6 meV per atom below the crystal."]}, "run_times": {"this_property": ["Our DFT code, r²SCAN single point (4 atoms, 144 k-points): 4 s on 4 vCPUs (AMD EPYC).", "Our DFT code, HSE06 single point (4 atoms, 144 k-points): 11 s on 16 vCPUs (AMD EPYC).", "Our DFT code, r²SCAN single point with band energies (4 atoms, 288 k-points, bands at 4 k-points): 7 s on 4 vCPUs (AMD EPYC).", "Our DFT code, r²SCAN DFPT Γ-point phonons, permittivity and Born charges with their ground state (4 atoms, 240 k-points, further k-points of its own for the field's response): 36 s on 4 vCPUs (AMD EPYC).", "pydefect, finite-size charge corrections, 33 runs: 2 to 4 s each on 4 vCPUs, summing to 87 s.", "Its runs, timed or not, include those on the perfect crystal, and the semilocal search for the defect's structures."]}}